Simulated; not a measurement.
{"formula": "Be3Al2Si6O18", "space_group": "P6/mcc", "property": "the electronic permittivity and Born charges in a chosen functional, on the same structure", "method": {"name": "the electrons' response, starting from the crystal as relaxed in r²SCAN", "program": "our DFT code", "settings": {"functional": "hse06"}, "run_in": "HSE06", "as_run": ["Our DFT code calculated the response to a field by perturbation theory in HSE06, on the structure from r²SCAN."], "by_quantity": ["birefringence: HSE06, on the structure from r²SCAN, of the electrons alone, at long wavelengths; in size", "electronic permittivity: HSE06, on the structure from r²SCAN", "refractive index: HSE06, on the structure from r²SCAN, of the electrons alone, at long wavelengths"], "in_general": "Perturbation theory in the chosen functional, with no U, gives the electrons' response to a uniform field, with local fields and exchange and correlation. The structure and magnetic order stay the ground state's, so a difference between functionals is the electrons' alone. Against about 20 crystals' measurements, the mean permittivity in PBEsol was typically 10% high, in r²SCAN 4% high and in HSE06 2% off, more at narrow gaps. Our DFT code, or in a repeat VASP, gives the permittivity and the Born charges, and our own scripts impose the crystal's symmetry and the charges' sum rule, and take square roots for the indices."}, "notes": ["Our DFT code calculated the response to a field by perturbation theory in HSE06, on the structure from r²SCAN."], "structure": {"cell": {"a": 9.215, "c": 9.212}, "sites": [["Be", "6f", 0.5, 0, 0.25], ["Al", "4c", "1/3", "2/3", 0.25], ["Si", "12l", 0.1157, 0.3881, 0], ["O", "12l", 0.0738, 0.7633, 0], ["O", "24m", 0.1453, 0.4991, 0.1454]], "relaxed_in": "r²SCAN", "starting_structure": "a measured one from the Crystallography Open Database"}, "values": {"electronic_permittivity_in_HSE06": 2.39, "refractive_index_in_HSE06": 1.546, "birefringence_in_HSE06": 0.003}, "notes_on_the_results": {"notes": ["Electronic permittivity ε∞, with the ions held: 2.39 in the plane of a and b and 2.38 along c, with a mean of 2.39. Well below the gap and above the vibrations, the mean gives a refractive index of 1.546, and the birefringence is 0.003, with the lower index for a field along c.", "Born charges in e, as means over directions: Be +1.89 (principal values +1.30, +2.14 and +2.23), Al +3.04, Si +3.38 (principal values +3.05, +3.13 and +3.96), O1 −1.79 (principal values −3.24, −1.07 and −1.06), O2 −1.77 (principal values −2.40, −1.82 and −1.11)."]}, "run_times": {"this_calculation": ["Our DFT code, HSE06 single point (58 atoms, 2×2×2 k-mesh): 86 s on 16 vCPUs (AMD EPYC).", "Our DFT code, HSE06 DFPT permittivity and Born charges with their ground state (58 atoms, 2×2×2 k-mesh): 4.6 min on 32 vCPUs (AMD EPYC).", "Together these used 2.8 vCPU-hours."]}}